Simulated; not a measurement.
{"formula": "Ge7Si9", "space_group": "Pm", "property": "surface energy and band edges", "of": {"face": "(1 0 0)", "terminations": ["Ge3Si, with GeSi3 at 1.39 Å beneath it as cut", "Ge2Si2, with Ge2Si2 at 1.39 Å, Ge2Si2 at 2.78 Å and GeSi3 at 4.15 Å beneath it as cut"]}, "method": {"name": "r²SCAN on a slab, with HSE06 for the band edges that are marked so", "program": "dft", "known_error": "In our tests on ten faces, ionisation energies were on average 0.4 eV off in HSE06 and 0.8 in r²SCAN, and up to 1.1 and 1.7 too low (MgO), and seven faces' affinities 0.3 and 0.4 eV off on average, and up to 0.9 and 1.2; the surface energy is untested."}, "notes": ["The band edges are the crystal's own, and leave out the face's states in the gap, which either side may hold.", "The cut breaks 9.8 Ge–Si (2.38 to 2.40 Å) and 3.3 Ge–Ge (2.45 to 2.46 Å) bonds per nm², for the two new faces together.", "The slab's two sides differ, so its energy and stress are their means, and any pair of numbers is in the order of the terminations.", "The slab is bare and stoichiometric. A learned potential (PET-OMat) chose its cut and starting positions, from which r²SCAN relaxed it, with its middle held. A reconstruction may have been missed."], "caution": "Some of these results are doubtful; see the notes after them.", "values": {"mean_surface_energy_J_per_m2": 1.31, "ionisation_energy_eV": [4.88, 4.8], "electron_affinity_eV": [4.22, 4.14], "ionisation_energy_hse06_eV": [5.05, 5.03], "electron_affinity_hse06_eV": [4.06, 4.04], "empty_surface_states_below_conduction_bottom_eV": 0.53, "mean_tensile_surface_stress_averaged_over_directions_N_per_m": 0.6, "outer_atoms_move_out_from_slab_middle_A": [{"Ge": {"least": -0.55, "greatest": 0.21}, "Si": -0.61}, {"Si": {"least": -0.56, "greatest": 0.07}, "Ge": {"least": -0.53, "greatest": 0.18}}]}, "structure": {"cell": {"a": 11.069, "b": 3.915, "c": 15.656, "beta": 90}, "sites": [["Ge", "1a", 0, 0, 0], ["Ge", "1a", 0.0033, 0, 0.4967], ["Ge", "1a", 0.0076, 0, 0.2487], ["Ge", "1a", 0.1261, 0, 0.6267], ["Ge", "1a", 0.1308, 0, 0.8733], ["Ge", "1a", 0.4998, 0, 0.4986], ["Ge", "1a", 0.6266, 0, 0.6267], ["Ge", "1a", 0.6306, 0, 0.3724], ["Ge", "1b", 0.253, 0.5, 0.1226], ["Ge", "1b", 0.2568, 0.5, 0.6262], ["Ge", "1b", 0.3813, 0.5, 0.2502], ["Ge", "1b", 0.3837, 0.5, 0.9964], ["Ge", "1b", 0.7574, 0.5, 0.625], ["Ge", "1b", 0.8768, 0.5, 0.2483], ["Si", "1a", 0.1286, 0, 0.1228], ["Si", "1a", 0.1329, 0, 0.3737], ["Si", "1a", 0.5038, 0, 0.7532], ["Si", "1a", 0.5066, 0, 0.2467], ["Si", "1a", 0.5094, 0, 0.9981], ["Si", "1a", 0.6292, 0, 0.123], ["Si", "1a", 0.6314, 0, 0.8745], ["Si", "1a", 1.0005, 0, 0.7511], ["Si", "1b", 0.2536, 0.5, 0.3751], ["Si", "1b", 0.2565, 0.5, 0.8725], ["Si", "1b", 0.3753, 0.5, 0.4983], ["Si", "1b", 0.3824, 0.5, 0.7516], ["Si", "1b", 0.751, 0.5, 0.1225], ["Si", "1b", 0.7534, 0.5, 0.874], ["Si", "1b", 0.7551, 0.5, 0.3749], ["Si", "1b", 0.8739, 0.5, 0.9989], ["Si", "1b", 0.8781, 0.5, 0.4972], ["Si", "1b", 0.8799, 0.5, 0.7521]], "relaxed_in": "r²SCAN", "starting_structure": "a calculated one from the Open Quantum Materials Database", "slab": {"atoms": 64, "thickness_A": 22.1, "surface_cell": {"a": 3.91, "b": 15.66, "gamma": 90.0}}}, "ground_state": {"method": "r²SCAN", "program": "dft", "energy_above_hull_meV_per_atom": 9, "magnetic_order": "none"}, "notes_on_the_results": {"notes": ["Relaxing forms new Si–Si bonds of 2.30 Å.", "It moves Si atoms by up to 1.3 Å, so the values are of a face that has rearranged, and may no longer end as it was cut.", "The slab has a gap of at most 0.2 eV, because its faces have states of their own or charge passes between them. Moments or a larger reconstruction could widen the gap and lower the energy.", "HSE06 was run on a mesh that is coarse for a slab with no gap, so its band edges are less sure.", "The remaining notes are on the crystal's structure and ground state.", "At its size, the gap in r²SCAN is typically 20 to 40% too narrow, by our tests, and can be under half the real one."]}, "run_times": {"this_property": ["The learned potential PET-OMat, first guess at the structure, which DFT may not use (32 atoms): 9 s on 4 vCPUs (Intel Xeon).", "The learned potential PET-OMat, screening and relaxations of candidate slabs, 5 runs: from 41 s (at most 128 atoms, 1 face) to 10 min (at most 128 atoms, 13 faces) on 16 vCPUs, summing to 16 min.", "r²SCAN single point, 20 runs: from 17 s (32 atoms, 72 k-points) to 12 min (192 atoms, 16 k-points, cell with vacuum) on 16 vCPUs, summing to 54 min.", "r²SCAN single point (32 atoms, 12 k-points, cell with vacuum): 50 s on 4 vCPUs (Intel Xeon).", "r²SCAN relaxation in a fixed cell, 9 runs (cell with vacuum): from 42 s (32 atoms, 12 k-points, 6 steps) to 11 min (192 atoms, 9 k-points, 7 steps) on 16 vCPUs, summing to 33 min.", "r²SCAN single point with band energies, 3 runs: from 12 s (32 atoms, 36 k-points, bands at 1 k-point) to 3.4 min (64 atoms, 56 k-points, bands at 21 k-points, cell with vacuum) on 16 vCPUs, summing to 3.8 min.", "HSE06 single point with band energies (32 atoms, 18 k-points, bands at 5 k-points): 66 s on 32 vCPUs (AMD EPYC).", "HSE06 single point, 3 runs (cell with vacuum): from 2.5 min (32 atoms, 12 k-points) to 22 min (128 atoms, 4 k-points) on 16 vCPUs (Intel Xeon), summing to 28 min.", "Together these used 36 vCPU-hours.", "These runs were for 3 cuts of its faces together."]}}